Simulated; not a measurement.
{"formula": "NaBaP3O9", "space_group": "P2_12_12_1", "property": "relaxed structure and ground state", "method": {"name": "RPBE", "program": "dft", "in_general": "The crystal is relaxed with density functional theory in a plane-wave PAW code, using RPBE, a GGA functional, with spin. DFT starts from a learned potential's guess (PET-MAD or PET-OMat) where that lies near the starting structure, and from the starting structure too where the guess goes far. A few collinear magnetic orders are tried wherever a moment survives, and the relaxation keeps the starting symmetry unless such an order lowers it. All this is at 0 K, for perfectly ordered crystals, without zero-point energy, spin–orbit coupling, a Hubbard U or long-range dispersion forces."}, "values": {"volume_Å3_per_atom": 15.72, "density_g_per_cm3": 3.0, "formation_energy_eV_per_atom": -2.281, "band_gap_eV": 5.28, "least_direct_gap_eV": 5.28, "magnetic_order": "none"}, "structure": {"cell": {"a": 6.039, "b": 11.484, "c": 12.695}, "sites": [["Na", "4a", 0.1039, 0.0188, 0.3634], ["Ba", "4a", 0.0993, 0.3961, 0.4193], ["P", "4a", 0.0823, 0.2948, 0.6853], ["P", "4a", 0.11, 0.6512, 0.6469], ["P", "4a", 0.111, 0.9089, 0.6305], ["O", "4a", -0.0025, 0.0643, 0.9252], ["O", "4a", 0.0069, 0.9872, 0.5487], ["O", "4a", 0.0751, 0.1788, 0.7591], ["O", "4a", 0.0746, 0.3971, 0.7745], ["O", "4a", 0.1191, 0.7765, 0.5847], ["O", "4a", 0.1217, 0.8001, 0.8849], ["O", "4a", 0.1695, 0.0552, 0.177], ["O", "4a", 0.171, 0.3755, 0.1986], ["O", "4a", 0.1971, 0.6999, 0.1295]], "relaxed_in": "RPBE", "starting_structure": "a measured one from the Crystallography Open Database", "before_relaxation": {"space_group": "P2_12_12_1", "cell": {"a": 5.785, "b": 11.055, "c": 12.278}, "sites": [["Na", "4a", 0.1016, 0.0236, 0.3643], ["Ba", "4a", 0.0985, 0.392, 0.4193], ["P", "4a", 0.0905, 0.2992, 0.6863], ["P", "4a", 0.1043, 0.6526, 0.6424], ["P", "4a", 0.1152, 0.9134, 0.629], ["O", "4a", 0.0069, 0.0623, 0.9303], ["O", "4a", 0.0216, 0.9992, 0.5478], ["O", "4a", 0.0799, 0.1804, 0.7622], ["O", "4a", 0.085, 0.4043, 0.7769], ["O", "4a", 0.1114, 0.7794, 0.5791], ["O", "4a", 0.1168, 0.8027, 0.8846], ["O", "4a", 0.1548, 0.0595, 0.1807], ["O", "4a", 0.1622, 0.3703, 0.1937], ["O", "4a", 0.18, 0.6929, 0.1306]]}}, "measured": ["Measured at an unlisted temperature: a = 5.785 Å, b = 11.055 Å and c = 12.278 Å (Martin and Mitschler, Acta Crystallographica B 28, 2348, 1972; COD 2107409). The relaxed volume is 12.1% larger. In the measured cell, the relaxed fractional coordinates put every atom within 0.16 Å of its measured place."], "notes_on_the_results": {"notes": ["Relaxed NaBaP₃O₉: space group P2_12_12_1, 56 atoms in the primitive cell, 15.72 Å³ per atom, 3.00 g/cm³", "Neighbours: Na has 6 O at 2.43 to 2.76 Å [1 more O at 3.26 Å]. Ba has 8 O at 2.73 to 3.14 Å [1 more O at 3.59 Å]. P1, P2 and P3 have 4 O at 1.50 to 1.67 Å. O1, O2, O7 and O8 have 1 P at 1.50 to 1.51 Å, 1 Na at 2.43 to 2.71 Å and 1 Ba at 2.73 to 2.85 Å. O3, O4 and O5 have 2 P at 1.63 to 1.67 Å (126 to 130° apart). O6 and O9 have 1 P at 1.51 to 1.52 Å, 1 Na at 2.67 to 2.76 Å and 2 Ba at 2.85 to 3.14 Å.", "Formation energy: −2.281 eV per atom, from bcc Na (space group Im-3m), bcc Ba (space group Im-3m), black P (space group Cmce; measured enthalpies usually start from red P or else from white P, which lies higher) and O₂ molecules.", "Magnetism: no moments survive from a start with parallel spins.", "Band gap (RPBE): 5.28 eV, direct, at Γ."]}, "run_times": {"this_calculation": ["The learned potential PET-MAD, first guess at the structure, which DFT may not use (56 atoms): 19 s on 4 vCPUs (AMD EPYC).", "RPBE single point (56 atoms, 12 k-points, spin-polarised): 1.8 min on 4 vCPUs (AMD EPYC).", "RPBE single point (56 atoms, 54 k-points): 24 s on 16 vCPUs (AMD EPYC).", "RPBE relaxation (56 atoms, 12 k-points, 10 steps): 47 s on 16 vCPUs (AMD EPYC).", "RPBE single point with band energies, 2 runs (56 atoms, 12 k-points): 24 s (bands at 15 k-points) and 78 s (bands at 50 k-points) on 16 vCPUs (AMD EPYC).", "Together these used 55 vCPU-minutes."]}}